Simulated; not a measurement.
{"formula": "KAgHfTe2Se", "space_group": "P2_1/m", "property": "point defect", "of": {"defect": "Ba on K's site"}, "method": {"name": "HSE06 supercell at one k-point, with the atoms held where r²SCAN+rVV10 left them after a search in PBEsol, and corrected for its size", "program": "VASP 6.6.1, with our DFT code for the band gap and the permittivities, and pydefect 0.10.1 for the correction"}, "notes": ["Only the nearest neighbours are listed, so longer bonds may be left out.", "A shallow level's depth isn't the hybrid's own, since the model takes its mass and permittivity from the study in r²SCAN.", "The remaining notes are on the crystal's structure and ground state.", "r²SCAN+rVV10 puts Cu's and Ag's filled d levels too high, so such a compound's gap is typically 0.6 to 1.1 eV too narrow, and can close."], "caution": "Some of these results are doubtful; see the notes after them.", "values": {"host_band_gap_eV": 0.62, "stable_charges": [1, 0], "transition_levels": [{"charges": "+1/0", "above_valence_band_eV": 0.59, "below_conduction_band_eV": 0.03, "kind": "shallow donor"}]}, "structure": {"cell": {"a": 8.557, "b": 4.096, "c": 10.297, "beta": 109.94}, "sites": [["K", "2e", 0.2404, 0.25, 0.2254], ["Ag", "2e", 0.4261, 0.25, 0.8989], ["Hf", "2e", 0.8219, 0.25, 0.3454], ["Te", "2e", 0.4067, 0.25, 0.6268], ["Te", "2e", 0.7803, 0.25, 0.0597], ["Se", "2e", 0.9594, 0.25, 0.627]], "relaxed_in": "r²SCAN+rVV10", "starting_structure": "a calculated one from the Open Quantum Materials Database"}, "ground_state": {"method": "r²SCAN+rVV10", "program": "our DFT code", "energy_above_hull_meV_per_atom": 0, "magnetic_order": "none"}, "notes_on_the_results": {"notes": ["Charges from +1 to −1 were calculated, in a supercell of 48 atoms whose images lie 10.9 Å apart. There, at one mean-value k-point, away from Γ, VASP relaxed ten defect structures with PBEsol, and then, with r²SCAN+rVV10, the best at each charge that the defect held. A relaxation stops, often at its first step in the second functional, once it is predicted to gain under 4 meV more in the first or 8 meV in the second, and that gain is counted. One that runs out of steps may have up to 50 meV left. The size correction (after Kumagai and Oba) uses a static permittivity of 9 to 25 by axis, from our DFT code's perturbation theory with r²SCAN. That functional gives this crystal a direct gap of only 0.35 eV, so the permittivity is a rough one, from a coarse k-mesh that avoids the points of high symmetry.", "VASP then ran HSE06 on two of the defect's structures and on the perfect cell, with the atoms held. Those are the states that were stable in r²SCAN or might become so, and the hybrid hasn't tested any other charge. The valence-band top is the perfect cell's highest level, moved by r²SCAN's step from its k-point to the true top, and the gap of 0.6 eV is HSE06's by our DFT code. These values leave out spin–orbit coupling, which narrows the ground state's gap by 0.04 eV.", "As the Fermi level rises through the gap, the defect's charge goes from +1 to 0. (+1/0) is shallow: no deeper state of its electron was found, and a hydrogen-like model with a calculated band mass of 0.52 free-electron masses binds it by roughly 0.033 eV. No negative state was found to be stable in the gap.", "Counting from the valence-band top, the study from r²SCAN+rVV10's energies, in the same gap, has (+1/0) shallow, about 0.033 eV from the conduction-band bottom by a hydrogen-like model.", "At a charge of +1, it has 2 Se at 3.36 Å, 6 Te at 3.52 to 3.88 Å and 2 Ag at 4.01 Å, where K had 2 Se at 3.35 Å, 6 Te at 3.53 to 3.89 Å and 2 Ag at 4.06 Å.", "In HSE06 some of the charge is in a band at a charge of 0, so that state is left out.", "At a charge of −1 the extra electrons spread widely from each of the search's usual starting structures that settled in PBEsol, whose conduction band lies too low. So four distorted starting structures were relaxed again at a k-point where that band lies 0.08 eV higher. None gave a settled structure with those electrons localised in the gap. A DX centre isn't ruled out.", "These further numbers aren't settled. A state at a charge of 0 isn't counted, since some of the charge is in a band. If it is counted, then by HSE06's own states, at +1 and 0, (+1/0) lies 0.19 eV inside the conduction band. The energy of so spread an electron depends on the cell. At its one k-point, the perfect crystal's lowest empty level lies 0.54 eV above the conduction-band bottom, and the electron gains up to 0.10 eV by exchange with itself."], "on_the_method": {"known_error": "Twenty donors' levels were 0.13 eV from measured ones on average, but the eight deeper than 0.1 eV were 0.3 off and the worst 1.2."}}, "run_times": {"this_property": ["Our DFT code, r²SCAN single point, 2 runs (12 atoms): 18 s (32 k-points) and 43 s (120 k-points) on 4 vCPUs (Intel Xeon).", "Our DFT code, r²SCAN single point with band energies, 2 runs (12 atoms, 72 k-points): 15 s (bands at 120 k-points) and 21 s (bands at 37 k-points) on 16 vCPUs.", "Our DFT code, r²SCAN single point with band energies (12 atoms, 70 k-points, bands at 4 k-points): 27 s on 4 vCPUs (Intel Xeon).", "Our DFT code, HSE06 single point with band energies, 2 runs (12 atoms, 48 k-points): 6.0 min (bands at 3 k-points) and 6.5 min (bands at 5 k-points) on 16 vCPUs (Intel Xeon).", "Our DFT code, HSE06 single point (12 atoms, 48 k-points): 2.9 min on 16 vCPUs (Intel Xeon).", "Our DFT code, r²SCAN DFPT permittivity and Born charges with their ground state (12 atoms, 30 k-points): 5.8 min on 16 vCPUs (Intel Xeon).", "Our DFT code, r²SCAN DFPT Γ-point phonons with their ground state (12 atoms, 30 k-points): 23 min on 16 vCPUs (Intel Xeon).", "pydefect, finite-size charge corrections, 10 runs: 2 to 3 s each on 4 vCPUs, summing to 25 s.", "Its runs, timed or not, include those on the perfect crystal, and the semilocal search for the defect's structures."]}}